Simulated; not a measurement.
{"formula": "C13H22O4", "space_group": "P-1", "property": "band gap", "method": {"name": "HSE06, without phonons or spin–orbit coupling, but for the values that name the coupling", "program": "dft", "known_error": "In our tests on crystals of molecules or rare-gas atoms, HSE06's gap was 2 to 4.6 eV narrower than our G₀W₀'s and 3.8 narrower than one measured band gap, though 0.3 above one edge of absorption."}, "notes": ["Coordinates of k are in the reciprocal axes of the conventional cell."], "structure": {"cell": {"a": 5.324, "b": 9.75, "c": 12.297, "alpha": 92.03, "beta": 94.9, "gamma": 103.15}, "sites": [["C", "2i", 0.0553, 0.1304, 0.2651], ["C", "2i", 0.0604, 0.9795, 0.2928], ["C", "2i", 0.1034, 0.7414, 0.2145], ["C", "2i", 0.103, 0.8942, 0.1919], ["C", "2i", 0.1222, 0.6499, 0.1122], ["C", "2i", 0.1374, 0.3442, 0.7364], ["C", "2i", 0.2053, 0.4865, 0.8017], ["C", "2i", 0.2184, 0.66, 0.3863], ["C", "2i", 0.2796, 0.5152, 0.3839], ["C", "2i", 0.3035, 0.2029, 0.2175], ["C", "2i", 0.3362, 0.7454, 0.4909], ["C", "2i", 0.354, 0.1179, 0.1188], ["C", "2i", 0.3549, 0.9667, 0.1458], ["H", "2i", 0.0159, 0.3762, 0.0393], ["H", "2i", 0.0272, 0.1905, 0.3382], ["H", "2i", 0.059, 0.1094, 0.8705], ["H", "2i", 0.1103, 0.8711, 0.7949], ["H", "2i", 0.1191, 0.0714, 0.6733], ["H", "2i", 0.2197, 0.9823, 0.3561], ["H", "2i", 0.198, 0.4566, 0.4516], ["H", "2i", 0.2019, 0.4567, 0.3069], ["H", "2i", 0.2032, 0.1174, 0.0522], ["H", "2i", 0.2393, 0.5758, 0.7498], ["H", "2i", 0.2668, 0.6871, 0.5607], ["H", "2i", 0.3007, 0.2941, 0.74], ["H", "2i", 0.2825, 0.8468, 0.4934], ["H", "2i", 0.293, 0.3089, 0.1947], ["H", "2i", 0.3224, 0.6535, 0.0952], ["H", "2i", 0.3754, 0.4945, 0.8604], ["H", "2i", 0.3835, 0.9071, 0.0727], ["H", "2i", 0.4667, 0.2148, 0.2807], ["H", "2i", 0.4891, 0.5268, 0.3935], ["H", "2i", 0.4532, 0.2379, 0.5038], ["H", "2i", 0.5167, 0.9658, 0.207], ["H", "2i", 0.4613, 0.8307, 0.911], ["O", "2i", 0.0173, 0.5084, 0.1407], ["O", "2i", 0.0255, 0.3139, 0.9761], ["O", "2i", 0.0544, 0.3504, 0.6241], ["O", "2i", 0.3118, 0.7358, 0.2944]], "relaxed_in": "r²SCAN+rVV10", "starting_structure": "a measured one from the Crystallography Open Database"}, "values": {"band_gap_eV": 6.86, "gap_type": "indirect", "valence_top_at": "zone-boundary point k = (0.5, 0, 0)", "conduction_bottom_at": "Γ", "least_direct_gap_eV": 6.98, "least_direct_gap_at": "Γ", "band_gap_with_spin_orbit_eV": 6.86}, "ground_state": {"method": "r²SCAN+rVV10", "program": "dft", "energy_above_hull_meV_per_atom": 135, "band_gap_eV": 5.68, "magnetic_order": "none"}, "notes_on_the_results": {"notes": ["Spin–orbit coupling doesn't change the gap in r²SCAN on this structure, and so is taken not to change HSE06's."]}, "run_times": {"this_property": ["HSE06 single point with band energies (78 atoms, 12 k-points, bands at 4 k-points): 40 s on 32 vCPUs (Intel Xeon).", "r²SCAN single point, 2 runs (78 atoms): 10 s (16 k-points) and 31 s (72 k-points) on 16 vCPUs (Intel Xeon).", "r²SCAN single point with band energies, 2 runs (78 atoms, 16 k-points): 13 s (bands at 29 k-points) and 50 s (bands at 74 k-points) on 16 vCPUs.", "r²SCAN+SOC single point with band energies (78 atoms, 16 k-points, with a search for the band edges over many further k-points): 33 s on 16 vCPUs (Intel Xeon).", "Together these used 58 vCPU-minutes.", "Of these, the runs added for a study of the band edges with spin–orbit coupling (methods run: r²SCAN, r²SCAN+SOC) used 37 vCPU-minutes.", "A calculation may also rest on runs that weren't added for it."]}}